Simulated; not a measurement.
{"formula": "Tl3PS4", "space_group": "Pnma", "property": "the band gap as a Kohn–Sham gap plus an explicit derivative discontinuity", "method": {"name": "the GLLB-SC potential, starting from the crystal as relaxed in r²SCAN+rVV10", "program": "GPAW 26.7.0", "run_in": "GLLB-SC", "in_general": "Kuisma and colleagues' potential (2010) models exact exchange, and jumps when an electron is added. It runs self-consistently on the ground state's structure, in any antiferromagnetic order, without spin–orbit coupling. Against measured gaps (Tran and Blaha's list, 2017), at measured cells, ours err by 0.35 eV without bias for 29 common s–p semiconductors. They average 0.8 eV too high for 19 wide-gap insulators, and 0.9 too low for four copper(I) compounds. GPAW gives the levels and the discontinuity, and our own scripts find the band edges. Any check in JDFTx uses pseudopotentials from an atomic solver of our own, since it can't read GPAW's files."}, "values": {"band_gap_in_GLLB-SC_in_eV": 3.31, "excess_of_the_least_direct_gap_over_the_band_gap_in_GLLB-SC_in_eV": 0.01}, "structure": {"cell": {"a": 8.758, "b": 10.754, "c": 8.992}, "sites": [["Tl", "4c", 0.1172, 0.25, 0.1114], ["Tl", "8d", 0.0571, 0.5474, 0.3029], ["P", "4c", 0.2222, 0.25, 0.5284], ["S", "4c", 0.0068, 0.25, 0.4396], ["S", "4c", 0.2003, 0.25, 0.7576], ["S", "8d", 0.161, 0.5939, 0.9659]], "relaxed_in": "r²SCAN+rVV10", "starting_structure": "a measured one from the Crystallography Open Database"}, "notes_on_the_results": {"notes": ["Band gap in GLLB-SC, by GPAW, on the structure that r²SCAN+rVV10 gave: 3.31 eV, indirect, from Γ to a point near k = (0, 0.22, 0). At their nearest, the two edges' k-points lie 0.13 Å⁻¹ apart. The least direct gap is 3.32 eV, at a point near k = (0, 0, 0.11). Here k is in the reciprocal axes of the conventional cell.", "The Kohn–Sham levels lie 2.31 eV apart, and the derivative discontinuity raises the empty ones by 0.99 eV.", "Band gap in r²SCAN+rVV10 itself, by our DFT code in the ground state: 2.20 eV, direct, at a point near k = (0, 0, 0.17)."]}, "run_times": {"this_calculation": ["GPAW, GLLB-SC ground state and band-edge search (32 atoms, 3×3×3 k-mesh): 53 min on 16 vCPUs (AMD EPYC)."]}}